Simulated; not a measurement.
{"formula": "Ca8PdN4", "space_group": "F-43m", "property": "spin–orbit splittings at the band edges", "method": {"name": "r²SCAN with spin–orbit coupling", "program": "dft", "known_error": "In our tests on 11 semiconductors with no atom heavier than tellurium, r²SCAN's split-off energies were typically 5% under the measured ones (in Carrier and Wei, arXiv:cond-mat/0403409), while its gaps are usually too narrow, and its spin splittings have had only one test against measurement (Sakano et al., arXiv:1205.3005)."}, "notes": ["The bands, and so the gap, were made self-consistent with spin–orbit coupling, with no atom moved.", "Coordinates of k are in the reciprocal axes of the conventional cell."], "caution": "The crystal's structure or ground state is in some doubt; see the notes after the results.", "values": {"r²SCAN_gap_without_the_coupling_eV": 0.19, "r²SCAN_gap_with_the_coupling_eV": 0.17, "valence_top_at": "Γ", "conduction_bottom_at": "near k = (0.67, 0.67, 0)", "valence_spin_splitting_meV": 0, "valence_spin_splitting_coefficient_α_eV_Å": "under 0.05", "conduction_spin_splitting_meV": 41}, "structure": {"cell": {"a": 10.533}, "sites": [["Ca", "16e", 0.1453, 0.1453, 0.1453], ["Ca", "16e", 0.6082, 0.6082, 0.6082], ["Pd", "4a", 0, 0, 0], ["N", "16e", 0.3761, 0.3761, 0.3761]], "relaxed_in": "r²SCAN", "starting_structure": "a calculated one from the Alexandria database"}, "ground_state": {"method": "r²SCAN", "program": "dft", "energy_above_hull_meV_per_atom": 82, "magnetic_order": "none"}, "notes_on_the_results": {"notes": ["Without the coupling, neither edge is a threefold level that lies clear of the other bands, so no split-off energy is given.", "Spins at the valence edge: the band's two branches lie within 1 meV of each other. Near Γ they have no splitting that is linear in k, or one with a coefficient under 0.05 eV Å.", "Spins at the conduction edge: the band's two branches lie 41 meV apart. The edge is a valley away from the k-points at which time reversal makes them meet, so it has no linear coefficient.", "The remaining notes are on the crystal's structure and ground state.", "In r²SCAN, a gap as narrow as this crystal's is often half the real one, or less."]}, "run_times": {"this_property": ["r²SCAN+SOC single point with band energies (13 atoms, 4×4×4 k-mesh, with a search for the band edges over many further k-points): 23 s on 16 vCPUs (AMD EPYC)."]}}